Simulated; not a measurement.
{"material": "amorphous SiO₂/largely crystalline HfO₂ with an oxide layer of 50% Bi and 50% Sc, at 3.6×10¹⁴ cations/cm²", "family": "thinner and thicker dipole layers between amorphous silica and largely crystalline hafnia", "design": {"dopant": "Sc", "codopant": "Bi", "share": 50, "cations": 4}, "added_cations_1e14_per_cm2": {"Bi": 1.81, "Sc": 1.81}, "method": "Learned potentials made this structure. NEP89 quenched the two films, and PET-MAD relaxed them, and then, with every mass set to 25 u, melted the middle of the stack at 5000 K, held it at 3200 K for 4.5 ps, cooled it to 1400 K in 9 ps and then to 100 K, and relaxed it. r²SCAN at 500 eV (PAW, Γ point, dipole correction) then relaxed it for up to 12 steps, towards 0.12 eV/Å. Atoms tagged 0 stayed where the potentials put them, and those tagged 2 moved as one body. The undoped stacks' and crystalline oxides' values were calculated beforehand in the DFT code, with the same PAW files. A threshold shift is the vacuum step of a blank, which is the same stack with a layer of HfO₂, less this stack's. The blank's layer has as many cations as this one. What HSE06 adds to the blank is taken from a blank with eight. No cell was tested for whether bonds still join the silica to the hafnia.", "check_against_measurements": "At this dose the method failed its check. With La, Al and Y, mean shifts from the blank were 0.165 V off, where predicting no shift gives 0.166, though the three came out in the measured order. From the stack with no layer, which wasn't the check's zero, they were 0.05 V off. The measured values were interpolated or scaled from other doses, and the other elements and quantities are unchecked at this one. No measured shift was compared for Bi. Measured with Sc alone, in other stacks: −0.05 V for a whole film of its oxide, with fixed charge taken out (Adachi et al., ECS Transactions 11(4), 157, 2007).", "limits": "There is no silicon channel, gate metal or fixed charge, and the layer was put at the interface by hand. The potentials have no explicit long-range electrostatics. PET-MAD's energies favour large dipoles more than r²SCAN's do, so it probably exaggerates differences between layers. The slab's free faces can set its gap. The melt's height is fixed by an assumed volume for each oxide, which the added thickness mostly repeats.", "note": "This is one small glass. Its step scatters from glass to glass by 0.6 to 1.2 V, depending on the layer, so only the mean of many is a prediction. A state's shares are as the DFT code divides it among the atoms, and another division would give other shares.", "zero_of_the_shifts": "The blank only adds HfO₂ to HfO₂, which should shift nothing, yet its vacuum step lies 0.21 ± 0.05 V from that of the stack with no layer, for an unknown cause. So the zero of these shifts is unsure by about that much, and those from the blank were mostly more negative than the measured ones.", "threshold_shift_of_all_cells_V": {"mean": -0.332, "standard_error": 0.062, "cells": 126, "mean_from_the_stack_with_no_layer": -0.119}, "r2SCAN": {"vacuum_step_hafnia_less_silica_eV": -1.322, "slab_gap_eV": 4.109, "highest_filled_state_shares": {"O": 0.95, "Si": 0.01, "Hf": 0.02, "Sc": 0.01, "Bi": 0.01}, "lowest_empty_state_shares": {"O": 0.46, "Si": 0.02, "Hf": 0.22, "Sc": 0.0, "Bi": 0.3}, "threshold_shift_V": 0.637, "largest_force_left_eV_per_angstrom": 0.112, "dopants": {"Bi": {"effective_coordination_number": 3.51, "oxygen_bond_angstrom": 2.144, "share_of_its_oxygens_on_Si": 0.57, "share_of_its_oxygens_on_Hf": 0.57}, "Sc": {"effective_coordination_number": 4.45, "oxygen_bond_angstrom": 2.057, "share_of_its_oxygens_on_Si": 0.5, "share_of_its_oxygens_on_Hf": 0.62}}, "Si_O_Si_bridges": 43, "oxygens_on_one_Si": 10, "O_O_bonds": 0}, "structure_from_the_learned_potentials": {"cell_angstrom": [10.5, 10.5, 28.0], "elements": "O O O Si O Si Si Si O O O O O O Si O Si Si O O O O O O Si O Si O O Si Si Si O Si O O O Si Si O O O O O O O O Si O O O Si O Si O O O O O O Si O Si O Si O Si O Si O Si O O O O O O O Hf O O O O O O Hf Hf Hf O Hf O Hf O O Hf O O O O O O O O O O Hf O O Hf O O O O Hf O Hf Hf O O O O Hf O Hf O O Hf O O O Hf Hf O O Hf Hf Hf Hf O Hf Hf O O Hf Sc O Sc O O O O Bi Bi O", "tags": "1010001111111110011110001100010101011111001110111010111000000010011100001121121121221222111112221212112112221122111122222121122111112122222122211111111111", "positions_angstrom": [[5.262, 7.951, 11.571], [4.009, 0.845, 5.846], [0.631, 1.726, 14.466], [4.506, 9.771, 5.961], [3.148, 3.468, 6.313], [2.521, 4.906, 6.91], [3.129, 5.108, 9.904], [9.576, 2.882, 9.281], [5.932, 8.521, 14.177], [8.158, 7.997, 18.938], [9.633, 0.958, 12.385], [5.279, 9.736, 16.888], [1.838, 5.858, 10.565], [2.939, 0.756, 18.464], [5.81, 1.558, 12.211], [4.399, 2.02, 8.206], [7.486, 9.611, 6.152], [4.563, 1.103, 9.584], [7.305, 2.017, 12.592], [0.729, 9.736, 13.581], [7.737, 8.464, 12.288], [7.993, 0.663, 6.011], [10.472, 0.589, 6.395], [8.596, 8.468, 5.738], [6.162, 8.84, 12.6], [7.214, 6.44, 10.754], [9.773, 7.464, 6.294], [3.448, 8.718, 5.25], [9.188, 4.302, 8.423], [2.066, 2.336, 13.921], [3.411, 1.947, 6.908], [8.788, 3.98, 14.501], [0.634, 7.739, 5.404], [10.297, 0.493, 13.806], [2.069, 1.305, 7.566], [1.433, 6.926, 12.998], [9.908, 5.007, 15.103], [8.435, 7.474, 11.171], [2.07, 2.274, 10.666], [8.713, 2.871, 10.625], [2.666, 6.396, 6.202], [0.243, 10.16, 8.791], [8.859, 8.493, 9.969], [2.985, 3.58, 10.371], [2.093, 3.931, 14.171], [9.349, 5.873, 6.221], [5.457, 10.18, 9.61], [0.9, 6.9, 11.462], [0.89, 8.161, 10.381], [8.902, 1.745, 8.289], [5.446, 1.922, 10.677], [9.834, 4.478, 6.934], [4.552, 5.672, 10.514], [8.802, 2.321, 12.126], [0.631, 2.544, 9.821], [1.863, 9.152, 7.09], [10.144, 7.732, 7.87], [6.03, 9.548, 5.379], [9.42, 3.087, 6.129], [0.948, 4.583, 7.083], [9.185, 1.55, 6.689], [3.348, 5.159, 8.267], [5.662, 6.839, 10.434], [7.209, 9.273, 7.715], [2.166, 7.961, 5.975], [5.81, 10.438, 12.478], [10.317, 8.639, 9.242], [9.37, 3.489, 13.073], [1.078, 0.036, 7.451], [4.611, 9.432, 7.558], [5.838, 8.989, 8.513], [5.655, 7.423, 8.901], [0.509, 4.351, 19.09], [2.641, 9.632, 16.515], [1.624, 4.334, 22.698], [5.837, 0.731, 19.209], [5.621, 7.908, 19.07], [4.063, 0.824, 22.748], [9.624, 1.235, 16.889], [7.718, 8.672, 16.619], [1.659, 2.587, 20.741], [8.783, 2.92, 18.208], [1.623, 0.833, 22.694], [6.876, 7.828, 22.699], [3.04, 7.182, 15.39], [5.501, 4.328, 21.225], [0.252, 4.33, 21.223], [8.169, 6.077, 22.323], [0.441, 7.774, 18.928], [6.942, 2.338, 18.588], [8.843, 2.906, 15.748], [1.866, 6.018, 18.657], [3.221, 4.563, 18.752], [4.066, 4.326, 22.749], [5.5, 0.826, 21.226], [9.314, 0.829, 22.75], [3.129, 1.396, 14.787], [1.661, 9.578, 20.74], [10.45, 9.808, 17.248], [9.316, 4.328, 22.748], [9.751, 6.603, 11.572], [7.879, 0.6, 17.698], [9.632, 2.581, 20.933], [3.144, 2.794, 17.067], [5.388, 6.246, 17.212], [8.167, 9.576, 22.324], [9.637, 9.582, 20.935], [4.384, 2.576, 20.935], [6.81, 9.504, 18.566], [6.128, 4.306, 18.881], [6.911, 6.079, 20.739], [9.635, 6.079, 20.929], [0.611, 2.582, 17.08], [4.641, 4.167, 17.246], [2.93, 7.762, 18.343], [9.919, 4.312, 17.133], [8.166, 2.578, 22.325], [4.386, 9.575, 20.932], [6.912, 9.573, 20.742], [6.875, 4.33, 22.695], [1.625, 7.827, 22.692], [9.534, 7.909, 17.297], [1.662, 6.075, 20.736], [4.175, 7.895, 16.824], [4.546, 4.503, 15.367], [4.386, 6.076, 20.932], [0.25, 0.832, 21.225], [0.204, 7.564, 15.715], [0.499, 0.91, 19.098], [8.66, 5.899, 17.566], [1.594, 9.675, 18.471], [1.861, 2.6, 18.632], [9.317, 7.826, 22.745], [1.194, 5.418, 16.891], [0.252, 7.828, 21.22], [5.504, 7.826, 21.225], [2.916, 6.076, 22.321], [2.916, 2.578, 22.324], [4.066, 7.826, 22.749], [6.92, 6.313, 18.606], [2.917, 9.575, 22.323], [6.909, 2.577, 20.742], [6.872, 0.827, 22.695], [3.837, 0.968, 16.601], [1.607, 8.618, 14.894], [1.943, 2.083, 12.274], [1.385, 5.665, 14.772], [5.612, 2.33, 17.04], [4.936, 2.477, 13.202], [9.183, 0.277, 15.021], [7.299, 4.555, 14.366], [6.935, 10.084, 15.287], [5.356, 4.54, 13.539], [3.008, 1.014, 10.147]]}, "structure_after_r2SCAN": {"cell_angstrom": [10.5, 10.5, 28.0], "elements": "O O O Si O Si Si Si O O O O O O Si O Si Si O O O O O O Si O Si O O Si Si Si O Si O O O Si Si O O O O O O O O Si O O O Si O Si O O O O O O Si O Si O Si O Si O Si O Si O O O O O O O Hf O O O O O O Hf Hf Hf O Hf O Hf O O Hf O O O O O O O O O O Hf O O Hf O O O O Hf O Hf Hf O O O O Hf O Hf O O Hf O O O Hf Hf O O Hf Hf Hf Hf O Hf Hf O O Hf Sc O Sc O O O O Bi Bi O", "tags": "1010001111111110011110001100010101011111001110111010111000000010011100001121121121221222111112221212112112221122111122222121122111112122222122211111111111", "positions_angstrom": [[5.18, 7.904, 11.531], [4.009, 0.845, 5.846], [0.466, 1.67, 14.352], [4.506, 9.771, 5.961], [3.148, 3.468, 6.313], [2.521, 4.906, 6.91], [3.094, 5.088, 9.888], [9.528, 2.894, 9.263], [5.81, 8.569, 14.111], [7.987, 8.159, 18.668], [9.578, 0.971, 12.155], [5.14, 9.929, 16.64], [1.798, 5.846, 10.523], [2.732, 0.919, 18.21], [5.747, 1.538, 12.164], [4.399, 2.02, 8.206], [7.486, 9.611, 6.152], [4.536, 1.095, 9.568], [7.255, 1.936, 12.55], [0.579, 9.718, 13.34], [7.646, 8.473, 12.234], [7.993, 0.663, 6.011], [10.472, 0.589, 6.395], [8.596, 8.468, 5.738], [6.062, 8.824, 12.538], [7.184, 6.422, 10.742], [9.773, 7.464, 6.294], [3.448, 8.718, 5.25], [9.188, 4.302, 8.423], [1.88, 2.343, 13.8], [3.411, 1.947, 6.908], [8.652, 4.085, 14.246], [0.634, 7.739, 5.404], [10.155, 0.466, 13.593], [2.069, 1.305, 7.566], [1.416, 6.993, 12.904], [9.763, 5.117, 14.841], [8.389, 7.482, 11.148], [2.008, 2.25, 10.596], [8.557, 2.891, 10.522], [2.666, 6.396, 6.202], [0.243, 10.16, 8.791], [8.828, 8.503, 9.953], [2.932, 3.56, 10.339], [1.886, 3.932, 14.002], [9.349, 5.873, 6.221], [5.448, 10.183, 9.601], [0.867, 6.918, 11.389], [0.883, 8.166, 10.321], [8.902, 1.745, 8.289], [5.394, 1.953, 10.645], [9.834, 4.478, 6.934], [4.528, 5.634, 10.482], [8.704, 2.311, 11.998], [0.57, 2.554, 9.786], [1.863, 9.152, 7.09], [10.144, 7.732, 7.87], [6.03, 9.548, 5.379], [9.42, 3.087, 6.129], [0.948, 4.583, 7.083], [9.185, 1.55, 6.689], [3.348, 5.159, 8.267], [5.633, 6.806, 10.409], [7.209, 9.273, 7.715], [2.166, 7.961, 5.975], [5.688, 10.415, 12.374], [10.284, 8.653, 9.226], [9.3, 3.498, 12.891], [1.078, 0.036, 7.451], [4.611, 9.432, 7.558], [5.838, 8.989, 8.513], [5.655, 7.423, 8.901], [0.316, 4.536, 18.787], [2.521, 9.747, 16.283], [1.411, 4.52, 22.364], [5.646, 0.92, 18.871], [5.43, 8.102, 18.711], [3.85, 1.011, 22.414], [9.512, 1.378, 16.615], [7.553, 8.85, 16.362], [1.446, 2.773, 20.408], [8.638, 3.072, 17.943], [1.41, 1.02, 22.361], [6.662, 8.014, 22.365], [2.91, 7.258, 15.266], [5.287, 4.514, 20.891], [0.039, 4.517, 20.889], [7.956, 6.263, 21.989], [0.25, 7.94, 18.624], [6.783, 2.515, 18.265], [8.648, 3.019, 15.492], [1.7, 6.2, 18.354], [3.06, 4.764, 18.456], [3.852, 4.513, 22.415], [5.287, 1.012, 20.892], [9.1, 1.016, 22.417], [2.98, 1.437, 14.614], [1.448, 9.765, 20.407], [10.309, 9.941, 16.925], [9.103, 4.515, 22.414], [9.721, 6.629, 11.537], [7.718, 0.776, 17.384], [9.419, 2.768, 20.599], [3.013, 2.939, 16.817], [5.242, 6.39, 16.913], [7.954, 9.763, 21.99], [9.424, 9.768, 20.601], [4.17, 2.763, 20.601], [6.665, 9.69, 18.265], [5.962, 4.475, 18.559], [6.697, 6.265, 20.406], [9.422, 6.265, 20.596], [0.456, 2.773, 16.767], [4.48, 4.339, 16.941], [2.767, 7.935, 18.121], [9.73, 4.466, 16.869], [7.952, 2.765, 21.992], [4.172, 9.762, 20.599], [6.698, 9.759, 20.408], [6.662, 4.517, 22.362], [1.412, 8.014, 22.358], [9.357, 8.07, 17.0], [1.448, 6.262, 20.402], [4.062, 8.069, 16.626], [4.353, 4.689, 15.06], [4.172, 6.263, 20.599], [0.036, 1.018, 20.891], [0.076, 7.649, 15.491], [0.273, 1.088, 18.744], [8.485, 6.066, 17.267], [1.428, 9.815, 18.162], [1.681, 2.787, 18.317], [9.104, 8.013, 22.411], [1.045, 5.511, 16.626], [0.039, 8.014, 20.886], [5.29, 8.012, 20.892], [2.703, 6.262, 21.987], [2.702, 2.764, 21.99], [3.852, 8.012, 22.415], [6.758, 6.487, 18.292], [2.704, 9.761, 21.989], [6.696, 2.763, 20.409], [6.659, 1.014, 22.362], [3.718, 1.098, 16.412], [1.508, 8.669, 14.676], [1.816, 2.036, 12.18], [1.292, 5.717, 14.598], [5.476, 2.523, 16.709], [4.898, 2.437, 13.186], [8.992, 0.306, 14.757], [7.191, 4.703, 14.041], [6.784, 10.287, 15.042], [5.244, 4.533, 13.269], [2.974, 0.993, 10.107]]}, "run_times": ["melt and quench of 2 cells with the learned potential PET-MAD, 64 runs (154 atoms): 2,175 to 4,203 s each on 4 vCPUs (AMD EPYC, Intel Xeon).", "r²SCAN relaxation, 128 runs (154 atoms): 75 to 1,168 s each on 16 vCPUs (AMD EPYC, Intel Xeon).", "HSE06 single point, 4 runs (154 atoms): 345 to 671 s each on 16 vCPUs (AMD EPYC, Intel Xeon)."]}